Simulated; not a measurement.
{"formula": "DyTiO3Cl", "space_group": "C2/m", "property": "relaxed structure and formation energy", "method": {"name": "r²SCAN", "program": "our DFT code", "known_error": "On compounds of trivalent lanthanides with 4f in the core in our tests, it missed measured volumes by 1.5% and five formation enthalpies by 0.1 eV per atom on average. Its competing phases and elements may have used one too. Put on one zero, their energies agreed within 0.13 meV per atom in nine of ten, but about one magnetic run in fifty ended in another state."}, "notes": ["A learned potential took the relaxation's first steps, and DFT finished it. No distortion of lower symmetry was looked for, except any that an order of spins or orbitals brings, so the crystal may be unstable against one.", "The hull is built from a list of measured and predicted phases of these elements, in the same method. Most of those were relaxed by a learned potential and then loosely by DFT, which in a few left the potential's cell as it was.", "A label such as O1 counts that element's sites, in the structure's order.", "Our list of phases has no other structure of this formula, so none was compared.", "Dy is calculated as trivalent, with its 4f electrons held in the core, so their moment and levels are left out. Its PAW file is pslibrary's, regenerated with an added f projector that was set by agreement with VASP.", "The gap in r²SCAN is usually too narrow, but the 4f levels that are left out, above all Pr's and Tb's, can really lie inside a wide gap, and make the real one narrower still."], "structure": {"cell": {"a": 9.758, "b": 3.886, "c": 9.818, "beta": 106.74}, "sites": [["Dy", "4i", 0.222, 0, 0.2043], ["Ti", "4i", 0.3811, 0, 0.57], ["O", "4i", 0.1684, 0, 0.4351], ["O", "4i", 0.3502, 0, 0.7483], ["O", "4i", 0.4222, 0, 0.3757], ["Cl", "4i", 0.113, 0, 0.9041]], "relaxed_in": "r²SCAN", "before_relaxation": {"source": "a calculated one from the Materials Project", "space_group": "C2/m", "cell": {"a": 9.842, "b": 3.922, "c": 9.906, "beta": 106.77}, "sites": [["Dy", "4i", 0.2217, 0, 0.2049], ["Ti", "4i", 0.3813, 0, 0.5701], ["O", "4i", 0.1678, 0, 0.4351], ["O", "4i", 0.3494, 0, 0.7479], ["O", "4i", 0.4221, 0, 0.3753], ["Cl", "4i", 0.114, 0, 0.9052]]}}, "values": {"formation_energy_eV_per_atom": -3.421, "energy_above_hull_meV_per_atom": 0, "band_gap_eV": 3.72, "gap_is_direct": false, "least_direct_gap_eV": 3.75, "density_g_per_cm3": 5.47, "volume_Å3_per_atom": 14.85, "magnetic_order_without_4f_moments": "none", "dimensions_of_bonding": 3, "is_polar": false, "nearest_neighbours_Å": {"Ti–O": 1.84, "Dy–O": 2.16, "Dy–Cl": 2.83}, "neighbours": {"Dy": "4 O (2 at 2.16, 1 at 2.18 and 1 at 2.47 Å) and 4 Cl (1 at 2.83, 2 at 2.91 and 1 at 3.13 Å) [distorted DyO₄Cl₄ triangular dodecahedron]", "Ti": "6 O at 1.84 to 2.12 Å [TiO₆ octahedron, uneven bonds, angles 78 to 103°]", "O1": "3 Ti (2 at 2.00 and 1 at 2.12 Å) and 1 Dy at 2.47 Å", "O2": "1 Ti at 1.86 Å and 2 Dy at 2.16 Å", "O3": "2 Ti at 1.84 and 2.06 Å and 1 Dy at 2.18 Å", "Cl": "4 Dy (1 at 2.83, 2 at 2.91 and 1 at 3.13 Å)"}, "shortest_distances_of_other_pairs_Å": {"Ti–Ti": 3.02, "Dy–Ti": 3.31, "Dy–Dy": 3.89}, "lowest_mixture_of_other_formulas": [{"formula": "TiO2", "space_group": "I4_1/amd", "share_of_atoms": 0.5, "formation_energy_eV_per_atom": -3.326, "structure_is_from": "the Materials Project"}, {"formula": "DyOCl", "space_group": "R-3m", "share_of_atoms": 0.5, "formation_energy_eV_per_atom": -3.472, "structure_is_from": "the Materials Project"}], "energy_above_that_mixture_meV_per_atom": -21}, "notes_on_the_results": {"notes": ["The formation energy is relative to hcp Dy (with weak ferromagnetic 5d moments in r²SCAN; another order or stacking of that metal may lie slightly lower), ω-Ti (lower in r²SCAN than its usual form), O₂ molecules and Cl₂ molecules.", "The TiO₂ in the mixture lies 14 meV per atom below its usual form, which is in space group P4_2/mnm (COD 9001681).", "The relaxed crystal is itself among the listed phases, one from the Materials Project, and the Materials Project or the COD lists a sample in its space group.", "Formation energies here have false steps from one lanthanide to the next. In our tests against measurement, and relative to La₂O₃, the sesquioxides in plain r²SCAN are bound too weakly by 0.4 eV for each Pr, 0.25 for Nd and 0.1 for Sm, and too strongly for Tb to Tm. The steps are smaller in alloys. The energy above the hull mostly cancels these steps. These calculations overstate the lanthanides' contraction. In our r²SCAN tests against measured cells, insulators' volumes were typically 2% too large with Pr or Nd and 1 to 2% too small with Dy to Tm, against 0.5% too large with Y, La or Lu.", "No moments survive from a start with parallel spins.", "The band gap is indirect, from a point near k = (0.54, 0, −0.58) to the zone-boundary point k = (1, 0, 0). The least direct gap lies at a point near k = (0.58, 0, −0.57). Here k is in the reciprocal axes of the conventional cell."]}, "run_times": {"relaxation_and_ground_state": ["Our DFT code, r²SCAN single point, 2 runs (12 atoms): 11 s (48 k-points, spin-polarised) and 13 s (240 k-points) on 4 vCPUs (AMD EPYC).", "Our DFT code, r²SCAN relaxation (12 atoms, 48 k-points, 6 steps): 14 s on 4 vCPUs (AMD EPYC).", "Our DFT code, r²SCAN single point with band energies (12 atoms, 48 k-points, bands at 147 k-points): 8 s on 16 vCPUs (AMD EPYC).", "Our DFT code, r²SCAN single point with band energies, 2 runs (12 atoms, 48 k-points): 9 s (bands at 10 k-points) and 12 s (bands at 36 k-points) on 4 vCPUs (Intel Xeon).", "Together these used 6.1 vCPU-minutes."]}}